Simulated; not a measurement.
{"formula": "Ag6Zn2Ga3", "space_group": "R-3m", "property": "orbital make-up of the electronic states", "method": {"name": "r²SCAN, with Löwdin's projections of the states", "program": "our DFT code", "known_error": "In our tests on 61 crystals, our DFT code and VASP agreed within 0.05 eV on a centre and 1 point on a share nine times in ten, but another choice of orbitals often changes a share by 10 to 60% of itself, and typically moves a centre by 0.1 eV, or by 0.3 for an early metal's d and 0.7 for a metal's p."}, "notes": ["Our DFT code projects the states on free atoms' orbitals, made orthogonal by Löwdin's method, and our own script averages over energy, so counts and shares are approximate.", "A shell's centre is the mean energy of the middle 80% of its filled states, over all its element's atoms, and its marks are the means around their 10% and 90% points. Its count includes its share of the bonds, so a formally empty shell has one too.", "In our tests against measurement (in arXiv:1505.05245 and arXiv:2007.11150), r²SCAN put the d states of Zn and Cd 1.6 to 3.2 eV too high.", "Energies are from the Fermi level, and states are counted down to −12 eV, or −17 for Zn 3d, Ga 4s and Ga 4p. A shell may have gaps between its marks, so its centre is a mean and needn't be a level. Weight in a distant band can pull a mark far out, and the centre too.", "Densities of states are of both spins, and are converged to about 5%, except beside narrow peaks and in dips. Those at the Fermi level are averaged over about 0.1 eV, so beside a steep edge they take in its tail."], "caution": "Some of these results are doubtful; see the notes after them.", "structure": {"cell": {"a": 2.919, "c": 74.188}, "sites": [["Ag", "6c", 0, 0, 0.0921], ["Ag", "6c", 0, 0, 0.1827], ["Ag", "6c", 0, 0, 0.364], ["Zn", "6c", 0, 0, 0.4548], ["Ga", "3a", 0, 0, 0], ["Ga", "6c", 0, 0, 0.272]], "relaxed_in": "r²SCAN", "starting_structure": "a calculated one from the Alexandria database"}, "values": {"filled_shells": {"Ag 4d": {"electrons_per_atom": 9.8, "centre_eV": -5.21, "lower_mark_eV": -6.5, "upper_mark_eV": -3.9}, "Zn 3d": {"electrons_per_atom": 10.0, "centre_eV": -7.76, "lower_mark_eV": -8.1, "upper_mark_eV": -7.1}, "Ga 4s": {"electrons_per_atom": 1.3, "centre_eV": -5.99, "lower_mark_eV": -10.0, "upper_mark_eV": -1.2}, "Ga 4p": {"electrons_per_atom": 2.2, "centre_eV": -4.02, "lower_mark_eV": -8.5, "upper_mark_eV": -0.6}}, "states_at_the_fermi_level_per_eV_per_atom": 0.27, "mean_states_per_eV_per_atom_in_ranges_from_the_fermi_level": {"−1.5 to 0 eV": 0.3, "−0.3 to 0 eV": 0.31, "0 to 0.3 eV": 0.26, "0 to 1.5 eV": 0.28}, "shares_at_the_fermi_level_percent": {"Ga 4p": 32, "Ga 4s": 12, "Ag 4d": 9, "the rest": 46}, "states_at_the_fermi_level_per_eV_per_atom_of_its_element": {"Ag 4d": 0.047, "Zn 3d": 0.004, "Ga 4s": 0.12, "Ga 4p": 0.32}}, "ground_state": {"method": "r²SCAN", "program": "our DFT code", "energy_above_hull_meV_per_atom": 56, "magnetic_order": "none"}, "notes_on_the_results": {"notes": ["Within 1.5 eV of the Fermi level the density of states, per eV and atom and averaged over about 0.1 eV, is highest (0.32) at −0.20 eV. Within 1.5 eV of the Fermi level it is lowest (0.26) at +0.25 eV.", "The rest of the states lies in shells that aren't named, such as most elements' outer s, or in no orbital, as between the atoms. At the Fermi level it is so large that the named shells are a poor description. Most metals' empty p shells aren't projected on, so their neighbours' counts and shares take in part of that weight."]}, "run_times": {"this_property": ["Our DFT code, r²SCAN single point with density of states (11 atoms, 14×14×14 k-mesh, 26×26×26 k-mesh for the density of states): 2.3 min on 16 vCPUs (AMD EPYC)."]}}